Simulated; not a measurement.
{"formula": "Tm5Mg24", "space_group": "I-43m", "property": "relaxed structure and formation energy", "method": {"name": "r²SCAN", "program": "our DFT code", "known_error": "On compounds of trivalent lanthanides with 4f in the core in our tests, it missed measured volumes by 1.5% and five formation enthalpies by 0.1 eV per atom on average. Its competing phases and elements may have used any of our builds. Put on one zero, their energies agreed within 0.13 meV per atom in nine of ten, but about one magnetic run in fifty ended in another state."}, "notes": ["A learned potential took the relaxation's first steps, and DFT finished it. No distortion of lower symmetry was looked for, except any that an order of spins or orbitals brings, so the crystal may be unstable against one.", "The hull is built from a list of measured and predicted phases of these elements, in the same method. Most of those were relaxed by a learned potential and then loosely by DFT, which in a few left the potential's cell as it was.", "The states at the Fermi level are averaged over about 0.1 eV.", "A label such as Tm1 counts that element's sites, in the structure's order.", "The formation energy is relative to hcp Tm (taken without spin, though weak 5d moments would lower that metal by about 25 meV per atom in r²SCAN with 4f frozen) and hcp Mg.", "Our list of phases has no other structure of this formula, so none was compared.", "Tm is calculated as trivalent, with its 4f electrons held in the core, so their moment and levels are left out. Its PAW file is pslibrary's, regenerated with an added f projector that was set by agreement with VASP.", "Holding 4f in the core leaves false steps in formation energy from one lanthanide to the next. The energy above the hull mostly cancels these steps. A frozen 4f shell overstates the lanthanides' contraction."], "structure": {"cell": {"a": 11.168}, "sites": [["Tm", "2a", 0, 0, 0], ["Tm", "8c", 0.186, 0.186, 0.186], ["Mg", "24g", 0.0903, 0.0903, 0.719], ["Mg", "24g", 0.1437, 0.1437, 0.4668]], "relaxed_in": "r²SCAN", "before_relaxation": {"source": "a measured one from the Crystallography Open Database", "space_group": "I-43m", "cell": {"a": 11.215}, "sites": [["Tm", "2a", 0, 0, 0], ["Tm", "8c", 0.1848, 0.1848, 0.1848], ["Mg", "24g", 0.0915, 0.0915, 0.7222], ["Mg", "24g", 0.1432, 0.1432, 0.4658]]}}, "values": {"formation_energy_eV_per_atom": -0.045, "energy_above_hull_meV_per_atom": 0, "band_gap_eV": 0.0, "states_at_fermi_level_per_eV_per_atom": 0.6, "unenhanced_sommerfeld_coefficient_mJ_per_K2_per_mol_of_atoms": 1.41, "density_g_per_cm3": 3.4, "volume_Å3_per_atom": 24.02, "magnetic_order_without_4f_moments": "none", "dimensions_of_bonding": 3, "is_polar": false, "nearest_neighbours_Å": {"Mg–Mg": 2.85, "Tm–Mg": 3.21}, "neighbours": {"Tm1": "12 Mg at 3.45 Å and 4 Tm at 3.60 Å", "Tm2": "15 Mg at 3.21 to 3.64 Å and 1 Tm at 3.60 Å", "Mg1": "8 Mg at 2.85 to 3.39 Å and 4 Tm (2 at 3.43, 1 at 3.45 and 1 at 3.55 Å) [distorted icosahedron]", "Mg2": "11 Mg at 2.94 to 3.39 Å and 2 Tm at 3.21 and 3.64 Å"}, "lowest_mixture_of_other_formulas": [{"formula": "Tm4Mg25", "space_group": "R3m", "share_of_atoms": 0.824, "formation_energy_eV_per_atom": -0.033, "structure_is_by_analogy": true}, {"formula": "TmMg2", "space_group": "P6_3/mmc", "share_of_atoms": 0.176, "formation_energy_eV_per_atom": -0.076, "structure_is_from": "the Materials Project"}], "energy_above_that_mixture_meV_per_atom": -4}, "measured": ["Measured at an unlisted temperature: a = 11.215 Å (source paper unknown; COD 7246795). The relaxed volume is 1.2% smaller. In the measured cell, the relaxed fractional coordinates put every atom within 0.05 Å of its measured place.", "Measured: volume 24.32 Å³/atom (diffraction).", "Measured: volume 24.27 Å³/atom (diffraction)."], "notes_on_the_results": {"notes": ["The relaxed crystal is itself among the listed phases, one from the Materials Project, and the Materials Project or the COD lists a sample in its space group.", "Weak moments appear on a coarse mesh of k-points, but not on the finest."]}, "run_times": {"relaxation_and_ground_state": ["The learned potential PET-OMat, first guess at the structure, which DFT may not use (29 atoms): 11 s on 4 vCPUs (AMD EPYC).", "Our DFT code, r²SCAN single point, 2 runs (29 atoms): 24 s (4×4×4 k-mesh, light settings) and 1.9 min (3×3×3 k-mesh, spin-polarised) on 4 vCPUs (AMD EPYC).", "Our DFT code, r²SCAN single point, 4 runs (29 atoms, spin-polarised): from 14 s (4×4×4 k-mesh, light settings) to 64 s (5×5×5 k-mesh) on 16 vCPUs (AMD EPYC), summing to 2.6 min.", "Our DFT code, r²SCAN relaxation, 2 runs (29 atoms, 4×4×4 k-mesh, spin-polarised, 4 steps): 55 to 65 s each on 16 vCPUs (AMD EPYC).", "Our DFT code, r²SCAN single point with band energies (29 atoms, 4×4×4 k-mesh, bands at 32 k-points): 29 s on 16 vCPUs (AMD EPYC).", "Together these used 91 vCPU-minutes."]}}